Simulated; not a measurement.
{"formula": "B4C", "space_group": "R-3m", "property": "point defect", "of": {"defect": "interstitial H"}, "method": {"name": "r²SCAN supercell at one k-point, searched from several starting structures in PBEsol, corrected for its size, and set against HSE06's band edges", "program": "VASP 6.6.1, with our DFT code for the band edges and the permittivity, and pydefect 0.10.1 for the correction", "known_error": "Hydrogen's levels were 0.07 eV from measured ones on average in eight semiconductors; formation energies were 0.5 eV off for Schottky and Frenkel pairs, nearly all in halides, and a like calculation of neutral oxygen vacancies was 0.8 eV off."}, "notes": ["Charges from +1 to −1 were calculated, in a supercell of 120 atoms whose images lie 10.3 Å apart. There, at one mean-value k-point, away from Γ, VASP relaxed 14 defect structures with PBEsol, and then, with r²SCAN, the best at each charge that the defect held. A relaxation stops, often at its first step in the second functional, once it is predicted to gain under 4 meV more in the first or 8 meV in the second, and that gain is counted. One that runs out of steps may have up to 50 meV left. The size correction (after Kumagai and Oba) uses a static permittivity of 7.9 to 10.4 by axis.", "H₂ is taken as no richer than at 1000 K and 1 bar, and all else is at 0 K.", "Only its likeliest places were calculated, so a lower one may have been missed. Only the nearest neighbours are listed, so longer bonds may be left out. HSE06 often makes so wide a gap too narrow, by a few tenths of an eV or, in the widest, by over 2 eV, so levels may lie further from one edge or both than is given, and one just inside the true gap may be missed. The edges' error also passes into the formation energies of charged states, and of those with a shallow or localised carrier.", "The remaining notes are on the crystal's structure and ground state.", "A real form can lie above another if it is made at high pressure or temperature. DFT can also misrank two forms, as r²SCAN puts rutile above anatase, and hcp Co above bcc.", "The gap in r²SCAN is typically 20 to 30% too narrow, by our tests."], "caution": "Some of these results are doubtful; see the notes after them.", "structure": {"cell": {"a": 5.632, "c": 12.076}, "sites": [["B", "18h", 0.1079, 0.8921, 0.3861], ["B", "18h", 0.166, 0.834, 0.1404], ["C", "3a", 0, 0, 0], ["C", "6c", 0, 0, 0.1098]], "relaxed_in": "r²SCAN", "starting_structure": "a calculated one from the Alexandria database"}, "values": {"host_band_gap_eV": 2.53, "stable_charges": [1, 0], "transition_levels": [{"charges": "+1/0", "above_valence_band_eV": 2.36, "below_conduction_band_eV": 0.17, "kind": "shallow donor"}], "formation_energy_with_fermi_level_at_valence_band_top_eV": {"+1": 0.32, "0": 2.68}, "formation_energy_with_fermi_level_in_mid_gap_eV": 1.58, "growth_for_these_energies": {"favours_the_defect": "most", "chemical_potentials_from_elements_at_0_K_eV": {"H": -0.71}, "in_equilibrium_with": ["H₂ gas at 1000 K and 1 bar"]}}, "ground_state": {"method": "r²SCAN", "program": "our DFT code", "energy_above_hull_meV_per_atom": 78, "magnetic_order": "none"}, "notes_on_the_results": {"notes": ["Aligned by the mean electrostatic potential, HSE06's valence-band top lies 0.54 eV below r²SCAN's, and its conduction-band bottom 0.18 eV above r²SCAN's, whose gap is 1.80 eV with the supercell's settings. Unless it is said below, a deep level stays put while those edges move, so its depth changes by that edge's shift.", "The level (+1/0) is shallow: no deeper state of its electron was found by a search that began in PBEsol, and a hydrogen-like model with a calculated band mass of 0.95 free-electron masses binds it by roughly 0.17 eV.", "At a charge of +1, it has 2 B at 1.24 to 1.27 Å.", "With the Fermi level at the valence-band top, the formation energy is 6.26 eV at a charge of −1. By these runs that charge is never stable, and in a larger cell the defect may not keep it.", "The remaining notes are on the crystal's structure and ground state.", "The crystal lies 78 meV per atom above another structure of this formula, one from the Materials Project in space group Cm."]}, "run_times": {"this_property": ["Our DFT code, r²SCAN single point (15 atoms, 80 k-points): 3 s on 4 vCPUs (AMD EPYC).", "Our DFT code, HSE06 single point with band energies (15 atoms, 80 k-points, bands at 5 k-points): 31 s on 16 vCPUs (AMD EPYC).", "Our DFT code, r²SCAN single point with band energies (15 atoms, 175 k-points, bands at 4 k-points): 7 s on 4 vCPUs (AMD EPYC).", "Our DFT code, r²SCAN DFPT Γ-point phonons, permittivity and Born charges with their ground state (15 atoms, 175 k-points, further k-points of its own for the field's response): 18 s on 16 vCPUs (AMD EPYC).", "pydefect, finite-size charge corrections, 14 runs: 2 to 3 s each on 4 vCPUs (AMD EPYC), summing to 31 s.", "Its runs, timed or not, include those on the perfect crystal, and any on an element, but not those behind its hull of competing phases."]}}